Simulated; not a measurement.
{"material": "GdB₂ on N-terminated diamond(111)", "family": "contacts to diamond", "design": {"semiconductor": "diamond", "face": "(111)", "contact": "GdB2", "termination": "N"}, "name": "GdB₂ on N-terminated diamond(111)", "semiconductor": "diamond", "semiconductor_face": "(111)", "contact": "GdB2", "contact_structure": "relaxed from COD 1510702", "contact_space_group": "P6/mmm", "spin": "none, so any magnetic order is left out", "terminating_element": "N", "segregated_element": null, "method": "Periodic cells of alternating semiconductor and contact, each with two interfaces and its own orientation of the contact, which takes the strain. The learned potential PET-MAD chose each cell's endings and arrangement. Our DFT code then relaxed all but the semiconductor's middle in r²SCAN (PAW, 480 eV). A barrier joins r²SCAN's Fermi level to the bulk's HSE06 band edges through the electrostatic potential in that middle, with spin–orbit coupling in the valence edge. It and the interface energy are means of the cell's two interfaces. The interface energy is against the bulk semiconductor and the strained contact, whose strain energy is the learned potential's, at the chemical potentials given, which are in the middle of any range that is left free, and against the pure element for any added atoms. That with no reservoir has each cell at the potentials that favour it least, of those that the two crystals allow. A relaxation has settled once its forces are under 0.12 eV/Å and the next step promises under 0.03 eV, or once they are under 0.35 eV/Å and two steps have gained under 0.03 eV.", "check_against_measurements": {"summary": "This method failed its comparison with measurements on such contacts. Against published hole barriers of 38 contacts on bare or terminated diamond, it was 0.62 eV off (root mean square), and 0.31 eV too high on average. The difference between two contacts or terminations was 0.66 eV off, which ties with the 0.67 eV of predicting none. Compounds and interface energies are unchecked. That comparison came before terminated faces were made to keep their order, and a rerun of most of those cases was no better. The calculated gap is 5.30 eV, against a measured 5.47 (as quoted by Baumann and Nemanich, Journal of Applied Physics 83, 2072, 1998). So these values are this method's, and aren't known to be a real contact's.", "properties": {}}, "known_limit": "Where our DFT code holds a lanthanide's 4f shell in the core, it uses pslibrary's PAW files with an added f projector. That projector was set by agreement with VASP, so a repeat in VASP isn't wholly independent.", "notes": ["with one cell, the barrier is that of the arrangement found, and another search could give a different one", "the 4f electrons of Gd are held in the core, as for a trivalent atom", "every interface is clean and at 0 K; the search lets the outer 3 to 4 Å of each crystal mix, which for a reactive metal can take up most or all of the contact, as that may be only 11 Å thick", "the search is short and can miss the lowest arrangement, and the barriers have no image lowering or band bending", "the k-mesh is shifted to leave out the zone's centre, so states at a band's very edge aren't sampled; a negative barrier means that the Fermi level lies in the band, and its size is rough", "VASP supplied the band edges' small steps from the k-mesh to the true extrema, and the spin–orbit shift", "the learned potential was given Y in place of Gd", "each face has one terminating atom for each of its outer atoms, and the search favoured arrangements that keep that layer on it under the contact"], "caution": "Some of these results are doubtful; see the notes after them.", "electron_barrier_eV": 1.27, "hole_barrier_eV": 4.03, "hse06_band_gap_eV": 5.3, "interface_energy_J_per_m2": 4.1, "interface_energy_with_no_reservoir_J_per_m2": 4.82, "values_are": "means over the cells", "cells_without_a_result": 0, "barrier_standard_error_eV": 0.17, "barrier_standard_error_is": "from the 0.17 eV by which such a contact's cells usually scatter", "chemical_potentials_against_the_elements_eV": {"C": 0.0, "Gd": -0.86, "B": -0.43}, "cells": [{"contact_face": "(0001)", "contact_strains_percent": [0.5, 0.5], "area_angstrom2": 38.4, "formula": "C112B24Gd16N14", "electron_barrier_eV": 1.27, "hole_barrier_eV": 4.03, "interface_energy_J_per_m2": 4.1, "rough_electron_barriers_at_the_semiconductors_upper_and_lower_faces_from_the_field_in_its_middle_eV": [1.41, 1.13], "k_mesh": [6, 6, 1], "largest_force_eV_per_angstrom": 2.892, "relaxation_settled": false, "thickest_mixed_layer_angstrom": 0.0, "contact_atoms": 40, "contact_atoms_over_3.6_angstrom_from_the_semiconductors": 32, "structure_from_the_learned_potential": {"lattice_angstrom": [[-1.259, 6.541, 0.0], [-5.035, -4.361, 0.0], [-0.767, -2.896, 33.486]], "species": ["B", "B", "B", "B", "B", "B", "B", "B", "Gd", "Gd", "Gd", "Gd", "N", "N", "N", "N", "N", "N", "N", "C", "C", "C", "C", "C", "C", "C", "C", "C", "C", "C", "C", "C", "C", "C", "C", "C", "C", "C", "C", "C", "C", "C", "C", "C", "C", "C", "C", "C", "C", "C", "C", "C", "C", "C", "C", "C", "C", "C", "C", "C", "C", "C", "C", "C", "C", "C", "C", "C", "C", "C", "C", "C", "C", "C", "C", "C", "C", "C", "C", "C", "C", "C", "C", "C", "C", "C", "C", "C", "C", "C", "C", "C", "C", "C", "C", "C", "C", "C", "C", "C", "C", "C", "C", "C", "C", "C", "C", "C", "C", "C", "C", "C", "C", "C", "C", "C", "C", "C", "C", "C", "C", "C", "C", "C", "C", "C", "C", "C", "C", "C", "C", "N", "N", "N", "N", "N", "N", "N", "Gd", "Gd", "Gd", "Gd", "B", "B", "B", "B", "B", "B", "B", "B", "Gd", "Gd", "Gd", "Gd", "B", "B", "B", "B", "B", "B", "B", "B", "Gd", "Gd", "Gd", "Gd"], "cartesian_positions_angstrom": [[-0.246, 0.286, -12.88], [-2.761, 3.206, -12.879], [-2.772, -1.886, -12.878], [-5.276, 1.014, -12.879], [-4.656, -2.255, -12.879], [-3.384, 1.381, -12.876], [-2.135, -0.07, -12.87], [-0.871, 3.57, -12.871], [-4.655, 2.827, -11.108], [-2.143, 5.025, -11.06], [-1.494, 1.761, -11.055], [-4.025, -0.444, -11.028], [-1.264, 5.081, -8.475], [-5.031, 2.904, -8.476], [-2.518, -1.45, -8.476], [-1.258, 0.728, -8.476], [-3.782, 0.718, -8.478], [-2.514, 2.906, -8.476], [-5.036, -1.456, -8.476], [-5.04, 1.453, -7.945], [-1.256, 3.634, -7.937], [-1.259, -0.723, -7.931], [-5.03, -2.907, -7.941], [-3.775, 3.631, -7.938], [-2.521, 1.451, -7.935], [-3.781, -0.727, -7.926], [-5.044, 1.452, -6.421], [-3.776, 3.634, -6.42], [-5.038, -2.907, -6.421], [-2.526, 1.449, -6.414], [-1.266, -0.727, -6.416], [-1.261, 3.634, -6.419], [-3.78, -0.729, -6.41], [-3.786, 2.178, -5.912], [-6.3, 2.179, -5.913], [-5.041, -0.0, -5.911], [-1.262, 2.182, -5.915], [-2.518, 4.36, -5.915], [-2.522, -0.004, -5.909], [-3.78, -2.183, -5.916], [-3.776, 2.181, -4.364], [-6.289, 2.185, -4.361], [-5.034, 0.003, -4.363], [-2.514, 4.364, -4.368], [-1.254, 2.184, -4.367], [-2.513, 0.004, -4.363], [-3.775, -2.18, -4.365], [-5.034, -1.452, -3.857], [-1.257, 5.09, -3.855], [-3.772, 0.727, -3.858], [-5.029, 2.908, -3.854], [-1.256, 0.733, -3.855], [-2.514, 2.908, -3.861], [-2.514, -1.45, -3.858], [-5.036, -1.454, -2.313], [-1.259, 5.088, -2.313], [-3.777, 0.727, -2.313], [-5.036, 2.907, -2.313], [-1.259, 0.727, -2.313], [-2.518, 2.907, -2.313], [-2.518, -1.454, -2.313], [-3.777, -0.727, -1.799], [-5.036, 1.454, -1.799], [-2.518, 1.454, -1.799], [-3.777, 3.634, -1.799], [-5.036, -2.907, -1.799], [-1.259, 3.634, -1.799], [-1.259, -0.727, -1.799], [-3.777, -0.727, -0.257], [-5.036, 1.454, -0.257], [-2.518, 1.454, -0.257], [-3.777, 3.634, -0.257], [-5.036, -2.907, -0.257], [-1.259, 3.634, -0.257], [-1.259, -0.727, -0.257], [-2.518, 0.0, 0.257], [-3.777, 2.18, 0.257], [-1.259, 2.18, 0.257], [-2.518, 4.361, 0.257], [-3.777, -2.18, 0.257], [-5.036, 0.0, 0.257], [-1.259, 6.541, 0.257], [-2.518, 0.0, 1.799], [-3.777, 2.18, 1.799], [-1.259, 2.18, 1.799], [-2.518, 4.361, 1.799], [-3.777, -2.18, 1.799], [-5.036, 0.0, 1.799], [-1.259, 6.541, 1.799], [-1.259, 0.727, 2.313], [-2.518, 2.907, 2.313], [-5.036, -1.454, 2.313], [-1.259, 5.088, 2.313], [-2.518, -1.454, 2.313], [-3.777, 0.727, 2.313], [-5.036, 2.907, 2.313], [-1.257, 0.727, 3.857], [-2.516, 2.906, 3.853], [-5.031, -1.453, 3.859], [-1.261, 5.09, 3.85], [-2.515, -1.454, 3.856], [-3.775, 0.728, 3.853], [-5.035, 2.908, 3.856], [-2.52, 1.457, 4.365], [-1.258, 3.638, 4.363], [-5.036, 1.451, 4.361], [-1.253, -0.73, 4.367], [-3.774, 3.632, 4.364], [-3.771, -0.728, 4.365], [-5.033, -2.905, 4.365], [-1.262, 3.636, 5.918], [-2.517, 1.456, 5.911], [-1.261, -0.725, 5.917], [-3.779, 3.635, 5.91], [-5.042, 1.455, 5.911], [-3.777, -0.723, 5.914], [-5.037, -2.903, 5.911], [-2.523, 4.362, 6.425], [-6.296, 2.185, 6.418], [-3.779, 2.183, 6.415], [-2.52, 0.007, 6.419], [-5.034, -0.0, 6.419], [-1.262, 2.181, 6.422], [-3.777, -2.174, 6.421], [-3.783, 2.185, 7.933], [-6.294, 2.183, 7.935], [-2.521, 4.358, 7.947], [-2.519, 0.005, 7.942], [-5.038, -0.002, 7.937], [-1.262, 2.186, 7.938], [-3.776, -2.171, 7.942], [-5.044, 2.913, 8.476], [-1.26, 0.733, 8.478], [-2.523, 2.902, 8.474], [-1.263, 5.086, 8.474], [-2.518, -1.45, 8.485], [-3.787, 0.733, 8.489], [-5.042, -1.456, 8.481], [-5.414, -0.07, 11.045], [-4.8, -3.316, 11.072], [-2.916, 2.117, 11.078], [-2.267, -1.16, 11.129], [-4.792, 1.753, 12.89], [-1.018, 2.486, 12.89], [-1.636, 5.756, 12.895], [-4.16, -1.522, 12.897], [-3.538, 0.294, 12.897], [-1.647, 0.671, 12.898], [-4.156, 3.564, 12.899], [-2.263, 3.936, 12.899], [-2.273, -1.15, 14.832], [-4.791, -3.331, 14.829], [-2.902, 2.119, 14.83], [-5.42, -0.061, 14.829], [-1.64, 0.667, 16.754], [-4.158, -1.514, 16.753], [-2.27, 3.937, 16.753], [-4.788, 1.757, 16.752], [-1.642, 5.753, 16.753], [-4.159, 3.573, 16.754], [-1.012, 2.482, 16.753], [-3.529, 0.302, 16.753], [-2.273, -1.149, 18.68], [-4.79, -3.33, 18.68], [-2.903, 2.122, 18.679], [-5.419, -0.059, 18.676]]}, "structure_relaxed_in_r2scan": {"lattice_angstrom": [[-1.259, 6.541, 0.0], [-5.035, -4.361, 0.0], [-0.871, -2.779, 33.901]], "species": ["B", "B", "B", "B", "B", "B", "B", "B", "Gd", "Gd", "Gd", "Gd", "N", "N", "N", "N", "N", "N", "N", "C", "C", "C", "C", "C", "C", "C", "C", "C", "C", "C", "C", "C", "C", "C", "C", "C", "C", "C", "C", "C", "C", "C", "C", "C", "C", "C", "C", "C", "C", "C", "C", "C", "C", "C", "C", "C", "C", "C", "C", "C", "C", "C", "C", "C", "C", "C", "C", "C", "C", "C", "C", "C", "C", "C", "C", "C", "C", "C", "C", "C", "C", "C", "C", "C", "C", "C", "C", "C", "C", "C", "C", "C", "C", "C", "C", "C", "C", "C", "C", "C", "C", "C", "C", "C", "C", "C", "C", "C", "C", "C", "C", "C", "C", "C", "C", "C", "C", "C", "C", "C", "C", "C", "C", "C", "C", "C", "C", "C", "C", "C", "C", "N", "N", "N", "N", "N", "N", "N", "Gd", "Gd", "Gd", "Gd", "B", "B", "B", "B", "B", "B", "B", "B", "Gd", "Gd", "Gd", "Gd", "B", "B", "B", "B", "B", "B", "B", "B", "Gd", "Gd", "Gd", "Gd"], "cartesian_positions_angstrom": [[-0.078, 0.242, -13.001], [-2.589, 3.144, -13.01], [-2.602, -1.939, -13.007], [-5.109, 0.958, -13.005], [-4.484, -2.308, -12.998], [-3.214, 1.326, -13.0], [-1.972, -0.123, -12.999], [-0.701, 3.518, -13.001], [-4.479, 2.775, -11.163], [-1.972, 4.973, -11.154], [-1.331, 1.698, -11.13], [-3.855, -0.49, -11.121], [-1.208, 5.096, -8.503], [-5.078, 2.96, -8.465], [-2.468, -1.445, -8.481], [-1.251, 0.683, -8.473], [-3.69, 0.735, -8.471], [-2.465, 2.891, -8.495], [-5.16, -1.513, -8.527], [-5.034, 1.435, -7.963], [-1.259, 3.554, -7.978], [-1.251, -0.727, -7.946], [-5.07, -2.864, -7.957], [-3.871, 3.694, -7.946], [-2.503, 1.458, -7.946], [-3.584, -0.617, -7.942], [-5.033, 1.443, -6.426], [-3.788, 3.623, -6.43], [-5.041, -2.915, -6.415], [-2.519, 1.447, -6.407], [-1.251, -0.742, -6.419], [-1.27, 3.612, -6.433], [-3.754, -0.718, -6.44], [-3.779, 2.175, -5.911], [-6.295, 2.169, -5.903], [-5.034, -0.019, -5.935], [-1.255, 2.174, -5.903], [-2.526, 4.348, -5.915], [-2.511, -0.009, -5.898], [-3.776, -2.176, -5.919], [-3.781, 2.169, -4.36], [-6.299, 2.162, -4.354], [-5.035, -0.014, -4.384], [-2.52, 4.347, -4.366], [-1.261, 2.17, -4.361], [-2.517, -0.013, -4.364], [-3.782, -2.191, -4.374], [-5.035, -1.462, -3.857], [-1.255, 5.064, -3.856], [-3.778, 0.713, -3.856], [-5.041, 2.898, -3.855], [-1.265, 0.716, -3.851], [-2.52, 2.898, -3.853], [-2.522, -1.468, -3.855], [-5.036, -1.454, -2.313], [-1.259, 5.088, -2.313], [-3.777, 0.727, -2.313], [-5.036, 2.907, -2.313], [-1.259, 0.727, -2.313], [-2.518, 2.907, -2.313], [-2.518, -1.454, -2.313], [-3.777, -0.727, -1.799], [-5.036, 1.454, -1.799], [-2.518, 1.454, -1.799], [-3.777, 3.634, -1.799], [-5.036, -2.907, -1.799], [-1.259, 3.634, -1.799], [-1.259, -0.727, -1.799], [-3.777, -0.727, -0.257], [-5.036, 1.454, -0.257], [-2.518, 1.454, -0.257], [-3.777, 3.634, -0.257], [-5.036, -2.907, -0.257], [-1.259, 3.634, -0.257], [-1.259, -0.727, -0.257], [-2.518, 0.0, 0.257], [-3.777, 2.18, 0.257], [-1.259, 2.18, 0.257], [-2.518, 4.361, 0.257], [-3.777, -2.18, 0.257], [-5.036, 0.0, 0.257], [-1.259, 6.541, 0.257], [-2.518, 0.0, 1.799], [-3.777, 2.18, 1.799], [-1.259, 2.18, 1.799], [-2.518, 4.361, 1.799], [-3.777, -2.18, 1.799], [-5.036, 0.0, 1.799], [-1.259, 6.541, 1.799], [-1.259, 0.727, 2.313], [-2.518, 2.907, 2.313], [-5.036, -1.454, 2.313], [-1.259, 5.088, 2.313], [-2.518, -1.454, 2.313], [-3.777, 0.727, 2.313], [-5.036, 2.907, 2.313], [-1.264, 0.73, 3.852], [-2.533, 2.896, 3.85], [-5.047, -1.457, 3.857], [-1.269, 5.075, 3.861], [-2.528, -1.454, 3.861], [-3.776, 0.723, 3.862], [-5.046, 2.915, 3.855], [-2.516, 1.449, 4.381], [-1.278, 3.619, 4.361], [-5.042, 1.453, 4.356], [-1.264, -0.719, 4.369], [-3.786, 3.631, 4.368], [-3.789, -0.733, 4.39], [-5.044, -2.906, 4.381], [-1.284, 3.616, 5.897], [-2.526, 1.447, 5.921], [-1.26, -0.721, 5.92], [-3.778, 3.628, 5.908], [-5.03, 1.438, 5.907], [-3.785, -0.738, 5.954], [-5.038, -2.914, 5.936], [-2.53, 4.37, 6.413], [-6.276, 2.167, 6.429], [-3.775, 2.174, 6.42], [-2.519, 0.005, 6.443], [-5.081, -0.023, 6.413], [-1.273, 2.175, 6.421], [-3.769, -2.202, 6.458], [-3.731, 2.155, 7.961], [-6.144, 2.122, 7.933], [-2.518, 4.404, 7.958], [-2.507, 0.109, 7.991], [-5.261, -0.108, 7.918], [-1.314, 2.206, 7.96], [-3.7, -2.226, 7.972], [-4.984, 2.847, 8.489], [-1.328, 0.802, 8.537], [-2.56, 2.957, 8.458], [-1.263, 5.106, 8.497], [-2.519, -1.483, 8.477], [-3.647, 0.794, 8.52], [-5.23, -1.375, 8.489], [-5.355, -0.006, 11.074], [-4.73, -3.26, 11.092], [-2.854, 2.179, 11.092], [-2.198, -1.085, 11.124], [-4.732, 1.821, 12.949], [-0.955, 2.549, 12.947], [-1.566, 5.819, 12.954], [-4.097, -1.448, 12.953], [-3.475, 0.359, 12.951], [-1.577, 0.74, 12.955], [-4.099, 3.635, 12.947], [-2.2, 4.002, 12.944], [-2.204, -1.087, 14.963], [-4.724, -3.268, 14.959], [-2.84, 2.185, 14.96], [-5.355, 0.004, 14.964], [-1.579, 0.726, 16.933], [-4.096, -1.456, 16.935], [-2.209, 3.996, 16.934], [-4.725, 1.816, 16.935], [-1.574, 5.823, 16.936], [-4.093, 3.642, 16.935], [-0.946, 2.552, 16.935], [-3.464, 0.373, 16.935], [-2.203, -1.088, 18.897], [-4.724, -3.269, 18.896], [-2.836, 2.184, 18.9], [-5.353, 0.004, 18.898]]}}], "notes_on_the_results": {"notes": ["the relaxation of cell 1 stopped before it had settled, so those values aren't a fully relaxed interface's", "the search could add or remove atoms at the chemical potentials given, as if from a reservoir, and the interface energy includes what that gained; had the two crystals been their only source, with pure elements left over, the same cells would give 4.82 J/m², or less if those elements reacted in turn"]}, "run_times": ["structure search with the learned potential PET-MAD (166 atoms): 1,400 s on 16 vCPUs (AMD EPYC).", "r²SCAN relaxation in our DFT code (166 atoms): 826 s on 16 vCPUs (AMD EPYC).", "r²SCAN single point in our DFT code (166 atoms): 497 s on 16 vCPUs (AMD EPYC)."]}